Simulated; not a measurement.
{"material": "amorphous SiO₂/largely crystalline HfO₂ with an oxide layer of 75% Zr and 25% Ca", "family": "dipole layers between amorphous silica and largely crystalline hafnia", "design": {"dopant": "Zr", "codopant": "Ca", "share": 25}, "added_cations_1e14_per_cm2": {"Ca": 1.81, "Zr": 5.44}, "method": "Learned potentials made this structure. NEP89 quenched the two films, and PET-MAD relaxed them, and then, with every mass set to 25 u, melted the middle of the stack at 5000 K, held it at 3200 K for 4.5 ps, cooled it to 1400 K in 9 ps and then to 100 K, and relaxed it. r²SCAN at 500 eV (PAW, Γ point, dipole correction) then relaxed it for up to 12 steps, towards 0.12 eV/Å. Atoms tagged 0 stayed where the potentials put them, and those tagged 2 moved as one body. The undoped stacks' and crystalline oxides' values were calculated beforehand in the DFT code, with the same PAW files. A threshold shift is the vacuum step of a blank, which is the same stack with a layer of HfO₂, less this stack's.", "check_against_measurements": "This method missed its check: for six elements, differences between mean shifts were 0.32 V off, where 0.25 was allowed and predicting no change gives 0.44. That supports a large change's direction, and not its size. The other quantities are unchecked. No measured shift was compared for Ca. No measured shift was compared for Zr.", "limits": "There is no silicon channel, gate metal or fixed charge, and the layer was put at the interface by hand. The potentials have no explicit long-range electrostatics. PET-MAD's energies favour large dipoles more than r²SCAN's do, so it probably exaggerates differences between layers. The slab's free faces can set its gap. The melt's height is fixed by an assumed volume for each oxide, which the added thickness mostly repeats.", "note": "This is one small glass. Its step scatters from glass to glass by 0.6 to 1.2 V, depending on the layer, so only the mean of many is a prediction. A state's shares are as the DFT code divides it among the atoms, and another division would give other shares.", "zero_of_the_shifts": "The blank only adds HfO₂ to HfO₂, which should shift nothing, yet its vacuum step lies 0.26 ± 0.05 V from that of the stack with no layer, for an unknown cause. So the zero of these shifts is unsure by about that much, and those from the blank were mostly more negative than the measured ones.", "threshold_shift_of_all_cells_V": {"mean": -0.308, "standard_error": 0.065, "cells": 126, "mean_from_the_stack_with_no_layer": -0.053}, "r2SCAN": {"vacuum_step_hafnia_less_silica_eV": -1.591, "slab_gap_eV": 4.073, "highest_filled_state_shares": {"O": 0.94, "Si": 0.04, "Hf": 0.0, "Zr": 0.0, "Ca": 0.02}, "lowest_empty_state_shares": {"O": 0.36, "Si": 0.0, "Hf": 0.35, "Zr": 0.28, "Ca": 0.0}, "threshold_shift_V": -0.105, "largest_force_left_eV_per_angstrom": 0.124, "dopants": {"Ca": {"effective_coordination_number": 4.74, "oxygen_bond_angstrom": 2.35, "share_of_its_oxygens_on_Si": 0.67, "share_of_its_oxygens_on_Hf": 0.44}, "Zr": {"effective_coordination_number": 4.9, "oxygen_bond_angstrom": 2.054, "share_of_its_oxygens_on_Si": 0.36, "share_of_its_oxygens_on_Hf": 0.64}}, "Si_O_Si_bridges": 41, "oxygens_on_one_Si": 14, "O_O_bonds": 0}, "structure_from_the_learned_potentials": {"cell_angstrom": [10.5, 10.5, 29.0], "elements": "O O O O O Si Si O O O O O O O Si O O Si O O O Si Si Si Si O O Si O O O Si O Si O O O O O O O Si O O O Si O Si O O Si Si O O Si O Si O O Si Si O O O Si O Si O O Si O Si O O O O Hf Hf O Hf Hf O O O O O O O O Hf O O Hf Hf O Hf O Hf Hf O O O Hf O Hf Hf O Hf O Hf O O O O Hf O Hf Hf O Hf O Hf O Hf O O O O O O O O O O O O O O O Hf Hf Hf O O O Zr Ca O Zr O Zr O O O Zr O Zr O O Zr O O O O Ca O", "tags": "0001000011000001111000010111010011111001001001101011111011010011100111102112122122111112222121222111112112221121221212221112111222121122212121121111111111111111111111", "positions_angstrom": [[8.595, 2.858, 5.151], [7.49, 2.323, 7.461], [4.572, 2.184, 7.746], [1.169, 0.842, 13.876], [8.938, 7.068, 8.402], [7.246, 3.088, 6.052], [4.482, 1.883, 6.156], [7.182, 4.684, 6.335], [7.22, 3.296, 11.775], [4.082, 8.96, 10.382], [0.291, 10.341, 7.816], [3.583, 8.041, 5.699], [9.866, 8.601, 6.109], [5.073, 6.066, 6.263], [10.054, 2.414, 5.753], [9.622, 3.998, 11.976], [2.107, 7.351, 11.855], [4.093, 2.934, 9.142], [2.737, 2.262, 9.666], [5.875, 2.416, 5.472], [7.478, 7.368, 6.301], [3.532, 6.531, 6.303], [8.811, 2.454, 8.383], [2.545, 7.1, 13.371], [6.568, 6.095, 6.838], [8.735, 3.628, 9.456], [1.925, 10.434, 10.17], [6.0, 2.256, 11.601], [2.935, 6.519, 7.824], [3.792, 4.539, 9.266], [10.207, 0.818, 5.415], [3.209, 9.513, 6.287], [5.166, 2.51, 13.021], [9.185, 8.303, 11.132], [0.908, 2.048, 11.563], [6.608, 0.754, 11.94], [8.972, 1.135, 9.28], [2.65, 5.409, 5.489], [6.499, 6.269, 8.459], [5.282, 2.489, 10.21], [4.184, 0.282, 5.911], [2.167, 3.931, 6.03], [1.37, 5.533, 9.954], [8.343, 9.506, 7.928], [10.048, 2.59, 7.363], [7.711, 6.695, 9.477], [7.28, 1.332, 14.599], [9.527, 10.202, 8.825], [7.804, 5.566, 10.62], [0.786, 3.398, 5.327], [3.844, 1.522, 13.531], [2.172, 1.36, 10.864], [9.802, 9.484, 10.232], [1.621, 8.061, 9.477], [1.172, 7.016, 10.585], [2.064, 4.099, 7.665], [2.806, 9.212, 9.486], [1.714, 8.228, 14.231], [1.741, 9.798, 5.691], [8.411, 4.122, 10.959], [8.673, 8.107, 7.133], [3.147, 9.31, 7.889], [10.112, 6.991, 10.929], [4.172, 7.486, 13.694], [5.009, 6.405, 14.705], [3.262, 2.797, 5.626], [2.335, 5.307, 8.736], [7.69, 7.994, 10.522], [9.146, 0.753, 12.969], [7.577, 0.41, 13.271], [4.252, 0.131, 14.17], [0.245, 10.005, 6.225], [3.807, 2.797, 23.782], [4.644, 2.835, 20.055], [4.857, 6.207, 20.07], [1.366, 2.796, 23.843], [8.91, 1.223, 19.617], [2.515, 4.546, 23.417], [9.015, 8.046, 21.828], [8.598, 0.802, 16.324], [10.427, 6.295, 22.318], [9.056, 9.801, 23.779], [7.108, 7.649, 18.908], [1.986, 7.987, 18.015], [9.797, 6.302, 20.054], [1.859, 5.318, 19.35], [1.144, 5.786, 16.288], [9.055, 2.8, 23.781], [6.614, 2.798, 23.836], [2.514, 1.046, 23.416], [6.295, 1.048, 22.018], [7.135, 4.908, 18.582], [7.761, 4.548, 23.41], [3.599, 4.665, 19.775], [1.366, 9.794, 23.841], [10.428, 2.798, 22.312], [9.018, 1.054, 21.825], [2.532, 4.554, 15.457], [3.94, 0.894, 19.751], [7.341, 9.601, 16.684], [9.017, 6.648, 15.347], [5.246, 0.995, 18.183], [2.514, 8.045, 23.418], [1.791, 10.323, 16.541], [0.251, 9.606, 13.821], [5.176, 6.298, 22.308], [6.291, 4.548, 22.019], [7.762, 8.047, 23.41], [5.012, 9.8, 20.167], [6.166, 3.01, 18.339], [3.767, 1.048, 21.831], [9.935, 0.555, 17.893], [6.615, 6.298, 23.834], [3.808, 9.8, 23.788], [8.832, 8.245, 19.762], [3.766, 8.052, 21.831], [0.934, 9.704, 18.328], [7.764, 1.048, 23.408], [1.043, 1.047, 22.027], [10.43, 9.796, 22.312], [7.536, 2.8, 19.968], [8.868, 4.416, 19.647], [8.467, 3.892, 14.541], [5.177, 2.798, 22.31], [9.943, 8.125, 18.134], [10.018, 1.938, 15.552], [2.165, 3.16, 16.89], [1.041, 4.548, 22.031], [1.368, 6.295, 23.849], [3.81, 6.298, 23.785], [10.247, 9.805, 20.176], [6.615, 9.799, 23.836], [4.629, 4.565, 18.091], [2.181, 0.426, 19.237], [9.012, 4.554, 21.826], [3.764, 4.552, 21.828], [9.056, 6.297, 23.79], [7.729, 10.03, 19.63], [1.043, 8.042, 22.03], [6.141, 9.582, 18.413], [5.176, 9.799, 22.313], [5.663, 6.381, 18.248], [9.542, 9.616, 15.334], [6.292, 8.049, 22.019], [0.729, 3.83, 14.558], [7.886, 8.27, 15.199], [3.239, 8.578, 16.154], [3.335, 1.174, 12.012], [6.566, 3.433, 14.507], [6.18, 7.237, 15.443], [0.715, 6.422, 18.196], [3.958, 6.042, 15.9], [9.723, 4.788, 17.778], [10.127, 2.838, 20.103], [1.521, 1.653, 15.817], [6.1, 3.308, 16.33], [10.328, 2.537, 13.166], [3.1, 2.574, 14.535], [7.133, 9.379, 13.602], [9.773, 4.857, 15.732], [5.596, 5.131, 13.962], [4.897, 8.195, 17.698], [2.452, 5.565, 13.7], [7.81, 1.833, 17.797], [4.959, 9.378, 12.3], [9.445, 8.606, 12.691]]}, "structure_after_r2SCAN": {"cell_angstrom": [10.5, 10.5, 29.0], "elements": "O O O O O Si Si O O O O O O O Si O O Si O O O Si Si Si Si O O Si O O O Si O Si O O O O O O O Si O O O Si O Si O O Si Si O O Si O Si O O Si Si O O O Si O Si O O Si O Si O O O O Hf Hf O Hf Hf O O O O O O O O Hf O O Hf Hf O Hf O Hf Hf O O O Hf O Hf Hf O Hf O Hf O O O O Hf O Hf Hf O Hf O Hf O Hf O O O O O O O O O O O O O O O Hf Hf Hf O O O Zr Ca O Zr O Zr O O O Zr O Zr O O Zr O O O O Ca O", "tags": "0001000011000001111000010111010011111001001001101011111011010011100111102112122122111112222121222111112112221121221212221112111222121122212121121111111111111111111111", "positions_angstrom": [[8.595, 2.858, 5.151], [7.49, 2.323, 7.461], [4.572, 2.184, 7.746], [1.037, 0.996, 13.734], [8.938, 7.068, 8.402], [7.246, 3.088, 6.052], [4.482, 1.883, 6.156], [7.182, 4.684, 6.335], [7.102, 3.31, 11.749], [4.031, 8.935, 10.378], [0.291, 10.341, 7.816], [3.583, 8.041, 5.699], [9.866, 8.601, 6.109], [5.073, 6.066, 6.263], [10.054, 2.414, 5.753], [9.526, 4.082, 11.922], [2.131, 7.119, 11.803], [4.02, 2.935, 9.104], [2.662, 2.249, 9.591], [5.875, 2.416, 5.472], [7.478, 7.368, 6.301], [3.532, 6.531, 6.303], [8.811, 2.454, 8.383], [2.445, 7.083, 13.36], [6.568, 6.095, 6.838], [8.646, 3.64, 9.438], [1.891, 10.419, 10.148], [5.876, 2.26, 11.549], [2.935, 6.519, 7.824], [3.753, 4.542, 9.303], [10.207, 0.818, 5.415], [3.209, 9.513, 6.287], [4.996, 2.522, 12.941], [9.183, 8.345, 11.168], [0.725, 2.061, 11.364], [6.468, 0.754, 11.826], [8.976, 1.139, 9.279], [2.65, 5.409, 5.489], [6.499, 6.269, 8.459], [5.195, 2.49, 10.16], [4.184, 0.282, 5.911], [2.167, 3.931, 6.03], [1.261, 5.514, 9.863], [8.343, 9.506, 7.928], [10.048, 2.59, 7.363], [7.698, 6.735, 9.478], [7.05, 1.447, 14.374], [9.527, 10.202, 8.825], [7.712, 5.603, 10.624], [0.786, 3.398, 5.327], [3.651, 1.573, 13.537], [2.05, 1.378, 10.789], [9.809, 9.486, 10.228], [1.589, 8.044, 9.486], [1.122, 6.972, 10.56], [2.064, 4.099, 7.665], [2.768, 9.197, 9.472], [1.575, 8.27, 14.08], [1.741, 9.798, 5.691], [8.303, 4.154, 10.923], [8.673, 8.107, 7.133], [3.147, 9.31, 7.889], [10.084, 7.011, 10.982], [4.041, 7.616, 13.668], [4.92, 6.539, 14.601], [3.262, 2.797, 5.626], [2.335, 5.307, 8.736], [7.694, 8.028, 10.528], [9.0, 0.813, 12.853], [7.449, 0.436, 13.14], [4.013, 0.145, 14.151], [0.245, 10.005, 6.225], [3.192, 2.967, 23.446], [4.126, 3.002, 19.744], [4.296, 6.32, 19.655], [0.75, 2.966, 23.507], [8.363, 1.39, 19.329], [1.899, 4.716, 23.081], [8.4, 8.216, 21.492], [8.192, 0.951, 16.102], [9.811, 6.465, 21.982], [8.44, 9.971, 23.442], [6.566, 7.8, 18.584], [1.482, 8.157, 17.702], [9.232, 6.473, 19.736], [1.309, 5.591, 19.212], [1.036, 5.725, 16.263], [8.44, 2.97, 23.445], [5.998, 2.968, 23.5], [1.898, 1.216, 23.08], [5.679, 1.218, 21.681], [6.574, 5.062, 18.231], [7.145, 4.717, 23.074], [3.037, 4.818, 19.43], [0.75, 9.964, 23.505], [9.813, 2.968, 21.976], [8.402, 1.224, 21.489], [2.578, 4.581, 15.674], [3.394, 1.075, 19.403], [6.993, 9.747, 16.489], [9.066, 6.777, 15.202], [4.694, 1.16, 17.838], [1.899, 8.214, 23.082], [1.154, 10.33, 16.056], [0.165, 9.749, 13.928], [4.561, 6.468, 21.972], [5.675, 4.718, 21.683], [7.146, 8.217, 23.074], [4.46, 10.001, 19.836], [5.644, 3.142, 18.029], [3.152, 1.218, 21.495], [9.498, 0.81, 17.67], [5.999, 6.468, 23.498], [3.192, 9.97, 23.452], [8.272, 8.385, 19.427], [3.15, 8.222, 21.495], [0.38, 9.809, 17.987], [7.148, 1.218, 23.072], [0.427, 1.217, 21.691], [9.814, 9.965, 21.976], [6.99, 2.984, 19.64], [8.318, 4.596, 19.308], [8.25, 4.091, 14.366], [4.561, 2.968, 21.973], [9.375, 8.262, 17.766], [9.673, 2.096, 15.352], [1.834, 3.175, 16.972], [0.425, 4.718, 21.695], [0.752, 6.465, 23.513], [3.195, 6.468, 23.449], [9.738, 9.916, 19.836], [6.0, 9.968, 23.5], [3.975, 4.611, 17.669], [1.708, 0.55, 18.722], [8.397, 4.724, 21.49], [3.148, 4.722, 21.492], [8.44, 6.467, 23.454], [7.208, 10.18, 19.392], [0.427, 8.212, 21.693], [5.668, 9.784, 18.111], [4.561, 9.969, 21.977], [5.137, 6.541, 17.803], [9.226, 9.804, 15.253], [5.677, 8.219, 21.683], [0.683, 3.764, 14.488], [7.81, 8.32, 15.166], [2.994, 9.006, 15.813], [3.137, 1.266, 12.014], [6.375, 3.601, 14.257], [6.132, 7.23, 15.417], [0.245, 6.596, 17.931], [3.969, 6.203, 15.887], [9.295, 4.9, 17.498], [9.56, 3.016, 19.798], [1.154, 1.853, 15.721], [5.705, 3.471, 16.022], [10.214, 2.553, 13.009], [3.008, 2.608, 14.626], [7.02, 9.412, 13.524], [9.669, 4.886, 15.498], [5.437, 5.313, 13.737], [4.429, 8.432, 17.38], [2.43, 5.606, 13.908], [7.248, 1.893, 17.542], [4.871, 9.393, 12.268], [9.437, 8.703, 12.715]]}, "run_times": ["melt and quench of 2 cells with the learned potential PET-MAD, 64 runs (166 atoms): 1,982 to 6,646 s each on 4 vCPUs (AMD EPYC, Intel Xeon).", "r²SCAN relaxation, 126 runs (166 atoms): 110 to 870 s each on 16 vCPUs (AMD EPYC, Intel Xeon).", "HSE06 single point, 4 runs (166 atoms): 451 to 991 s each on 16 vCPUs (AMD EPYC, Intel Xeon)."]}